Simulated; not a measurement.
{"formula": "Lu2Ge2O7", "space_group": "P-1", "property": "relaxed structure and formation energy", "method": {"name": "r²SCAN", "program": "dft", "known_error": "On oxides and halides in our tests, it missed measured formation enthalpies by 0.07 eV per atom and volumes by 1% on average. Its competing phases and elements may have used any of our builds. Put on one zero, their energies agreed within 0.13 meV per atom in nine of ten, but about one magnetic run in fifty ended in another state."}, "notes": ["A learned potential took the relaxation's first steps, and DFT finished it. No distortion of lower symmetry was looked for, except any that an order of spins or orbitals brings, so the crystal may be unstable against one.", "The hull is built from a list of measured and predicted phases of these elements, in the same method. Most of those were relaxed by a learned potential and then loosely by DFT, which in a few left the potential's cell as it was.", "A label such as Lu1 counts that element's sites, in the structure's order.", "The formation energy is relative to hcp Lu (ferromagnetic in r²SCAN, unlike the real metal; the moments lower that metal by about 25 meV per Lu atom), diamond Ge and O₂ molecules.", "The gap in r²SCAN is typically 20 to 30% too narrow, by our tests."], "values": {"formation_energy_eV_per_atom": -2.783, "energy_above_hull_meV_per_atom": 52, "cohesive_energy_eV_per_atom": 6.08, "band_gap_eV": 4.3, "gap_is_direct": false, "least_direct_gap_eV": 4.38, "density_g_per_cm3": 7.51, "volume_Å3_per_atom": 12.2, "magnetic_order": "none", "dimensions_of_bonding": 3, "is_polar": false, "nearest_neighbours_Å": {"Ge–O": 1.72, "Lu–O": 2.16}, "neighbours": {"Lu1 and Lu4": "7 O at 2.16 to 2.57 Å [more O from 3.14 Å]", "Lu2": "7 O at 2.16 to 2.65 Å [1 more O at 3.00 Å]", "Lu3": "8 O (7 at 2.23 to 2.35 and 1 at 2.70 Å)", "Ge1, Ge2 and Ge4": "4 O at 1.72 to 1.82 Å [GeO₄, with angles of 85 to 124°]", "Ge3": "5 O at 1.73 to 2.00 Å", "O1 and O3": "1 Ge at 1.77 to 1.78 Å and 3 Lu at 2.25 to 2.59 Å", "O2 and O7": "1 Ge at 1.77 Å and 3 Lu (2 at 2.16 to 2.36 and 1 at 2.65 to 2.70 Å)", "O4, O5, O6, O8, O10, O11 and O13": "1 Ge at 1.72 to 1.75 Å and 2 Lu at 2.16 to 2.39 Å", "O9": "2 Ge at 1.75 and 1.91 Å (125° apart) and 1 Lu at 2.57 Å", "O12 and O14": "2 Ge at 1.79 to 2.00 Å (95 to 100° apart) and 1 Lu at 2.20 to 2.35 Å"}, "shortest_distances_of_other_pairs_Å": {"Ge–Ge": 2.79, "Lu–Ge": 3.13, "Lu–Lu": 3.52}, "lowest_mixture_of_other_formulas": [{"formula": "Lu6Ge4O17", "space_group": "P2/c", "share_of_atoms": 0.818, "formation_energy_eV_per_atom": -3.012, "structure_is_from": "the Materials Project"}, {"formula": "GeO2", "space_group": "P4_2/mnm", "share_of_atoms": 0.182, "formation_energy_eV_per_atom": -1.818, "structure_is_from": "the Materials Project"}], "energy_above_that_mixture_meV_per_atom": 11}, "measured": ["Measured on Lu2Ge2O7 (P41212): volume 12.43 Å³/atom (diffraction).", "Measured on Lu2Ge2O7 (P41212): volume 12.57 Å³/atom (diffraction)."], "structure": {"cell": {"a": 6.777, "b": 6.727, "c": 11.881, "alpha": 94.25, "beta": 95.23, "gamma": 93.21}, "sites": [["Lu", "2i", 0.0313, 0.3315, 0.116], ["Lu", "2i", 0.0834, 0.0819, 0.3701], ["Lu", "2i", 0.311, 0.8262, 0.1277], ["Lu", "2i", 0.3604, 0.2603, 0.6264], ["Ge", "2i", 0.1548, 0.6132, 0.3892], ["Ge", "2i", 0.1717, 0.1495, 0.8888], ["Ge", "2i", 0.4177, 0.7628, 0.6249], ["Ge", "2i", 0.491, 0.6721, 0.85], ["O", "2i", 0.0028, 0.3382, 0.9144], ["O", "2i", -0.0006, 0.0266, 0.1905], ["O", "2i", 0.0323, 0.2278, 0.5727], ["O", "2i", 0.0715, 0.3922, 0.3088], ["O", "2i", 0.2416, 0.94, 0.618], ["O", "2i", 0.2321, 0.0958, 0.0286], ["O", "2i", 0.3014, 0.7791, 0.3173], ["O", "2i", 0.3026, 0.7272, 0.9341], ["O", "2i", 0.3041, 0.5646, 0.511], ["O", "2i", 0.3243, 0.4838, 0.1146], ["O", "2i", 0.3715, 0.2186, 0.8181], ["O", "2i", 0.3724, 0.5606, 0.715], ["O", "2i", 0.3794, 0.1725, 0.4492], ["O", "2i", 0.4267, 0.1287, 0.2302]], "relaxed_in": "r²SCAN", "before_relaxation": {"source": "a calculated one from the Open Quantum Materials Database", "space_group": "P-1", "cell": {"a": 6.702, "b": 6.708, "c": 11.941, "alpha": 94.8, "beta": 94.46, "gamma": 93.16}, "sites": [["Lu", "2i", 0.0356, 0.334, 0.1148], ["Lu", "2i", 0.0914, 0.0832, 0.3649], ["Lu", "2i", 0.3077, 0.8308, 0.125], ["Lu", "2i", 0.3683, 0.2326, 0.6301], ["Ge", "2i", 0.1461, 0.6166, 0.3824], ["Ge", "2i", 0.1741, 0.1457, 0.8897], ["Ge", "2i", 0.4135, 0.7464, 0.6176], ["Ge", "2i", 0.4878, 0.6627, 0.8446], ["O", "2i", 0.0039, 0.3384, 0.9169], ["O", "2i", 0.0059, 0.0282, 0.1869], ["O", "2i", 0.0411, 0.2203, 0.5779], ["O", "2i", 0.0677, 0.391, 0.3031], ["O", "2i", 0.233, 0.9242, 0.6222], ["O", "2i", 0.2414, 0.0978, 0.0291], ["O", "2i", 0.2923, 0.7897, 0.3109], ["O", "2i", 0.2954, 0.7243, 0.9291], ["O", "2i", 0.3039, 0.5613, 0.499], ["O", "2i", 0.3271, 0.4917, 0.113], ["O", "2i", 0.3772, 0.2106, 0.8177], ["O", "2i", 0.3768, 0.5416, 0.7075], ["O", "2i", 0.3831, 0.1612, 0.4528], ["O", "2i", 0.422, 0.1382, 0.2342]]}}, "notes_on_the_results": {"notes": ["Through its 7 to 8 O, each Lu shares edges with 3 to 5 Lu and 1 Ge, and corners with 0 to 1 Lu and 5 to 7 Ge. Through its 4 to 5 O, each Ge shares edges with 0 to 2 Lu and 0 to 1 Ge, and corners with 5 to 7 Lu and 0 to 1 Ge (Ge–O–Ge 125°).", "The crystal lies 52 meV per atom above another structure of this formula, one built by analogy with a form of Ho₂Ge₂O₇, in space group Fd-3m. That structure has a formation energy of −2.836 eV per atom and 10.7 Å³ per atom, and is listed with 22 atoms in its primitive cell. On its own mesh of k-points, that structure's gap is 4.1 eV in r²SCAN.", "Another structure of this formula, a measured one (COD 1563634) in space group P4_12_12, lies 34 meV per atom below the crystal.", "No moments survive from a start with parallel spins.", "The band gap is indirect, from the zone-boundary point k = (−0.5, 0.5, 0.5) to Γ. The least direct gap lies at Γ. Here k is in the reciprocal axes of the conventional cell."]}, "run_times": {"relaxation_and_ground_state": ["The learned potential PET-MAD, first guess at the structure, which DFT may not use (44 atoms): 27 s on 4 vCPUs (AMD EPYC).", "r²SCAN single point, 2 runs (44 atoms): 19 s (18 k-points, spin-polarised) and 40 s (90 k-points) on 16 vCPUs.", "r²SCAN relaxation (44 atoms, 18 k-points, 6 steps): 22 s on 16 vCPUs (AMD EPYC).", "r²SCAN single point with band energies, 2 runs (44 atoms, 18 k-points): 25 s (bands at 45 k-points) and 43 s (bands at 103 k-points) on 16 vCPUs.", "Together these used 42 vCPU-minutes."]}}